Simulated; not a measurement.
{"what": "Modifying a surface, as before an etch: O replaced by 2 F, on fluorinated rutile SnO₂(110), with 4.7 terminal F and 4.7 bridging F per nm²", "coverage": "1 exchange in the cell, which is 0.8 per nm², or 1/6 for each (1×1) cell of the unreconstructed face", "series": "The coverage changes, through 1, 2, 3, 4 and 6 in the cell.", "method": "Plane-wave PAW DFT in our DFT code, with a smooth cutoff centred on 570 eV, a Γ-centred 2×2 mesh, a dipole correction, and Gaussian smearing of 0.02 eV, extrapolated to zero. Slabs and gases were relaxed in r²SCAN+rVV10. RPBE, rev-vdW-DF2 and HSE06 are single points on the r²SCAN+rVV10 structures and lattice, and of those only rev-vdW-DF2 has dispersion. The cell keeps the untreated lattice, so a modified layer can be strained. Energies have no zero-point, thermal or spin–orbit terms, and none is a barrier. Each slab's energy had a search for lower electronic states, spin-polarised ones included (a lighter one in HSE06). Each gas is the lowest of a few shapes, in each functional's own lowest spin, which needn't be the measured ground state.", "starting_surface": "Sn₄₈F₂₄O₈₄, over 128.8 Å². The slab was cut from the bulk crystal, with 4 trilayers, of which the lowest 2 are held. Some of the top layer's O were each exchanged for two F, at places that were sought with the learned potential PET-MAD and ranked in r²SCAN+rVV10. Its back has the same ending, which is held too. Binding on this face changes with the number of layers. On the bare slab, split water is bound about 0.1 eV (6%) more weakly than with five or six.", "search": "Basin hopping with short anneals, on the learned potentials PET-MAD-XS and PET-MAD-S (1.6), which have no spin, tried 5,213 structures, with the added atoms on the surface, in its bonds and beneath it. The surface's own atoms could move, but none was added or lost beyond the exchange, which fixes only the net composition. A structure didn't count if a molecule had come off, if two like added atoms had bonded, if one lay among the held atoms, or if it stood over 6 Å above the starting top. DFT calculated 6 of them and relaxed 3, with PET-MAD-S choosing the optimiser's steps. The lowest in this cell needn't be the real surface's form, nor one that it can reach.", "known_errors": "This surface's values haven't been checked against measurements. On elemental metals, r²SCAN+rVV10 overbound 14 measured adatoms by a mean 12% of their bonds (0.41 eV), and RPBE erred by 5%. Against nine measured enthalpies of reactions among main-group gases, the bare electronic energies were off by a mean 2% (0.16 eV) in r²SCAN+rVV10, 8% in RPBE, 5% in rev-vdW-DF2 and 2% in HSE06. Against four of tungsten's fluorides, which also lack spin–orbit coupling, r²SCAN+rVV10 overbound by a mean 7% (0.9 eV). Removal energies haven't been checked against measurements, and aren't etch rates. They can jump by several eV between coverages, with how well the hole heals. Of about 1,600 whose remaining atoms another calculation also reached, a fifth were over 10% lower with the rest in its lowest known form. RPBE's removal energies can be far below the others'. In one test each on Si, TiN and HfO₂, relaxing the slabs in RPBE at its own volume raised them by 1, 5 and 19% (up to 0.65 eV), which closed under a fifth of that difference. A second search, twice as hard and from another seed, ended over 0.05 eV a cell above or below the first in 3 of 78 plain overlayers, and in 33 of 76 rebuilt layers. Those 33 differed by a median 3% of the mean reaction energy (0.04 eV), and four by over 10%. On the same structures and one k-point, VASP differed from our DFT code by a mean 0.7% in both 173 reaction energies (0.01 eV) and 100 removal energies (0.03 eV). Lower structures can still have been missed. A rebuilt layer's shift of levels depends on the structure that its search ended in, which all the methods share. In 76 such layers a second search moved it by a mean 22% (0.24 eV) in r²SCAN+rVV10, and by up to 2 eV, with a change of sign. It moved 78 plain overlayers' shifts by a mean 4%, and seven of those by 0.05 to 0.5 eV.", "lowest_structure_in_r²SCAN+rVV10": "Back bonds broken in the cell, besides those of the atoms that were exchanged: 3 (1 of them to the starting surface's bridging OH, NHₓ or F). Added atoms that lie beneath a neighbour: 0. Atoms other than H, N, O, S and halogens that lie over 1.2 Å from the starting places that they best match: 1 Sn (up to 2.2 Å; 1 lifted by over 1.5 Å, and at most 1.9). New bonds among the surface's own atoms: 1 Sn–F.", "reaction_energies_eV (negative is downhill)": [{"reaction": "O(surface) + 2 HF(g) → 2 F(surface) + H₂O(g)", "mean_from_the_starting_surface": {"r²SCAN+rVV10": 0.16, "RPBE": -0.18, "rev-vdW-DF2": 0.1, "HSE06": 0.19}, "methods_on_its_sign": "they disagree, though the two with dispersion agree"}, {"reaction": "O(surface) + F₂(g) → 2 F(surface) + 1/2 O₂(g)", "mean_from_the_starting_surface": {"r²SCAN+rVV10": -2.98, "RPBE": -3.22, "rev-vdW-DF2": -2.9, "HSE06": -3.01}, "methods_on_its_sign": "they agree"}], "taking_off_an_atom": {"about": "The energy to take one atom of the surface into the gas, alone or with ligands from within 5 Å. PET-MAD-S ranked up to 12 unlike atoms that have enough within that reach, mostly with only their own and the nearest others, and DFT relaxed what the easiest of those left behind. That had no further search, so each value is an upper bound on its reaction's energy in this cell. A lone atom was taken from a modified site. Bonds and moves are net changes, since a like atom can drop into the hole. Only these products were tried.", "from_this_surface": [{"leaves_as": "SnF₄(g)", "its_unpaired_electrons_in_r²SCAN+rVV10": 0, "energy_eV": {"r²SCAN+rVV10": 6.38, "RPBE": 3.74, "rev-vdW-DF2": 5.19, "HSE06": 5.36}, "methods_on_the_sign": "they agree", "bonds_cut": {"Sn–O": 2, "Sn–F": 3}, "its_ligands": "It had 4 of its 4 ligands already.", "atoms_tried": 12, "largest_move_of_the_rest_Å": 1.17}]}, "the_modified_layer": {"about": "All in r²SCAN+rVV10, as means over each group. For the surface's own atoms, two numbers are the values before and after the modification. Bonds are judged by distance. A back bond joins two of the starting surface's atoms, other than H and terminal groups, and counts as broken once it's 25% longer or another atom has gone into it. ICOHP (more negative for a stronger covalent bond, and not a bond energy) and the bond order ICOBI come from our DFT code's own, still provisional projection, and compare only between bonds of the same elements. Bader's charges are left out where their basins are in doubt. Löwdin's depend on the projection, and show only trends. The starting surface already has atoms like the added ones, so which count as added, here and in the structure, goes only by matching their places, and differs from the net change. That also counts any contact that has only slipped across our limit for a bond, with hardly a move.", "added_atoms": [{"atoms": "1 F, bonded to 1 Sn", "height_over_those_Å": 1.83, "Bader_charge_e": -0.66, "Löwdin_charge_e": -0.48, "F–Sn": {"length_Å": 1.873, "ICOHP_eV": -6.55, "ICOBI": 0.68}}, {"atoms": "1 F, bonded to 2 Sn", "height_over_those_Å": -0.15, "Bader_charge_e": -0.75, "Löwdin_charge_e": -0.48, "F–Sn": {"length_Å": 2.08, "ICOHP_eV": -3.69, "ICOBI": 0.33}}], "net_change_in_the_count_of_F_atoms, by_their_bonds_to_atoms_other_than_H": {"F with 1": -1, "F with 2": 3}, "lowest_and_highest_added_atom_over_the_starting_top_Å": [-2.06, 1.65], "mean_distance_to_the_nearest_like_added_atom_Å": {"F": 4.79}, "the_surface's_atoms": [{"atoms": "2 Sn, bonded to 1 F of the added atoms", "rise_Å": -0.01, "Bader_charge_e": [2.65, 2.68], "change_of_Löwdin_charge_e": 0.05, "back_bonds_an_atom": {"before": 5.0, "kept": 4.0, "lost_in_the_exchange": 1.0}, "kept_back_bonds": {"to": "O", "length_Å": [2.089, 2.073], "ICOHP_eV": [-4.37, -4.54], "ICOBI": [0.457, 0.476]}}, {"atoms": "1 lifted Sn, bonded to 1 F of the added atoms", "rise_Å": 1.92, "Bader_charge_e": [2.68, 2.7], "change_of_Löwdin_charge_e": 0.13, "back_bonds_an_atom": {"before": 6.0, "kept": 3.0, "broken": 2.0, "lost_in_the_exchange": 1.0}, "kept_back_bonds": {"to": "F, O", "length_Å": [2.042, 2.037], "ICOHP_eV": [-4.69, -4.84], "ICOBI": [0.477, 0.52]}}], "broken_back_bonds_in_the_cell": 3}, "levels_eV": {"about": "The edges are the highest filled and lowest empty levels on the mesh, from the vacuum over the top face. The whole slab's are often states of its untreated back, so the upper half's take only levels with a third or more of their weight above about the starting slab's middle, and can jump by 1 eV or more as a level crosses that share. They are a thin slab's, which may be surface states, and aren't the bulk's ionisation energy or electron affinity.", "edges": {"r²SCAN+rVV10": {"before": {"whole_slab": [-9.94, -7.77], "upper_half": [-9.94, -7.77]}, "after": {"whole_slab": [-9.35, -7.51], "upper_half": [-9.35, -7.51]}}, "HSE06": {"before": {"whole_slab": [-10.94, -7.65], "upper_half": [-10.94, -7.65]}, "after": {"whole_slab": [-10.28, -7.38], "upper_half": [-10.28, -7.38]}}}, "rise_of_the_vacuum_level_over_the_held_atoms'_potential": {"r²SCAN+rVV10": -0.29, "RPBE": -0.28, "rev-vdW-DF2": -0.28, "HSE06": -0.29}}, "other_structures": {"others_that_r²SCAN+rVV10_relaxed_to_within_0.01_to_0.2_eV_a_cell": 0, "some_with_other_sites_or_bonds (which needn't be the next lowest)": [{"r²SCAN+rVV10_energy_above_this_one_eV_a_cell": 0.7, "added_atoms": "1 F bonded to 1 Sn; 1 F bonded to 2 Sn. Broken bonds of the surface's own: 0."}]}, "structure": {"about": "Relaxed in r²SCAN+rVV10, in Cartesian Å, and without its 108 deepest atoms.", "cell": [[11.709, 0.0, 0.0], [4.018, 10.997, 0.0], [0.0, 0.0, 34.0]], "added": ["F 3.30 3.41 17.70", "F 5.16 1.02 13.99"], "others": ["F 9.84 2.75 16.05", "F 5.96 8.13 16.05", "F 7.15 0.85 16.04", "F 3.45 5.92 16.04", "F 8.64 10.15 16.02", "F 12.96 4.26 16.01", "Sn 3.38 3.78 15.87", "O 5.29 3.67 15.46", "F 2.57 1.91 15.39", "F 7.90 5.50 15.33", "F 13.12 9.19 15.27", "F 10.47 7.34 15.27", "F 0.08 0.05 15.23", "O 12.96 6.60 14.18", "Sn 6.47 4.50 14.16", "O 3.86 8.41 14.16", "Sn 9.81 2.75 14.15", "Sn 7.23 0.90 14.15", "Sn 5.96 8.24 14.15", "O 10.40 4.77 14.14", "Sn 8.58 10.03 14.13", "O 6.53 10.24 14.09", "Sn 12.44 4.56 14.06", "O 7.73 2.90 14.06", "Sn 3.33 6.44 14.06", "O 9.29 0.73 14.04", "O 8.03 8.04 14.03", "O 11.88 2.59 14.02", "O 10.66 9.89 14.02", "O 2.80 4.45 14.00", "O 5.38 6.24 13.98", "Sn 11.81 8.25 13.95", "Sn 14.48 10.11 13.95", "Sn 9.16 6.37 13.94", "Sn 1.45 0.99 13.89", "O 7.81 5.41 12.77", "O 13.16 9.13 12.71", "O 10.51 7.29 12.71", "O 4.08 10.98 12.69", "F 5.33 3.68 12.65", "O 2.66 1.82 12.64", "O 7.17 0.92 12.08", "O 9.78 2.77 12.07", "O 5.92 8.27 12.07", "O 8.57 10.09 12.07", "O 12.40 4.62 12.03", "O 3.28 6.47 12.02"]}, "run_times": ["r²SCAN+rVV10 relaxation of the starting surface in our DFT code, with other functionals' single points (156 atoms): 1,119 s on 16 vCPUs (AMD EPYC).", "r²SCAN+rVV10 relaxations of a gas in our DFT code, with other functionals' single points, 5 runs (2 to 5 atoms): 143 to 1,851 s each on 8 vCPUs (AMD EPYC, Intel Xeon).", "relaxations with the treatment undone, on the learned potential PET-MAD-S (1.6): 241 s on 16 vCPUs (Intel Xeon).", "HSE06 single points in our DFT code, from r²SCAN+rVV10's states, 2 runs (156 to 157 atoms): 3,916 to 4,934 s each on 32 vCPUs (AMD EPYC 9755, Intel Xeon).", "basin hopping on the learned potentials PET-MAD-XS and PET-MAD-S (1.6), 2 runs (157 atoms): 2,494 to 2,510 s each on 16 vCPUs (Intel Xeon).", "r²SCAN+rVV10 relaxations of a coverage's candidates in our DFT code, with other functionals' single points (157 atoms): 3,898 s on 16 vCPUs (Intel Xeon).", "r²SCAN+rVV10 relaxations of the surfaces that products leave behind, in our DFT code, with other functionals' single points (152 atoms): 1,771 s on 16 vCPUs (AMD EPYC)."]}